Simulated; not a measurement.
{"formula": "SrCuBiAs", "space_group": "P4/nmm", "property": "plasma frequency and Fermi velocity", "method": {"name": "r²SCAN+rVV10", "program": "The DFT code and BoltzTraP2 26.3.1", "known_error": "In our tests on 28 metals, its plasma frequencies missed the measured ones by 13% in the median and were mostly too high, most of all in the magnets Fe and FeSn, at 1.7 and 2.6 times the measured."}, "notes": ["BoltzTraP2 interpolated the bands from 4356 irreducible k-points. The sums over the Fermi surface are at 300 K, without spin–orbit coupling. The plasma frequency is Drude's, unscreened. All electrons are taken to have one mean free path λ, which isn't calculated. Correlations that make electrons heavier are left out."], "values": {"plasma_frequency_eV": 5.59, "rms_fermi_velocity_1e5_m_per_s": 8.43, "resistivity_times_mean_free_path_1e-16_ohm_m2": 15.1, "lowest_plasma_frequency_eV": 1.53, "highest_plasma_frequency_eV": 6.76, "resistivity_times_mean_free_path_along_best_axis_1e-16_ohm_m2": 10.5, "resistivity_times_mean_free_path_along_worst_axis_1e-16_ohm_m2": 130}, "structure": {"origin_choice": 2, "cell": {"a": 4.325, "c": 10.639}, "sites": [["Sr", "2c", 0.25, 0.25, 0.226], ["Cu", "2a", 0.75, 0.25, 0], ["Bi", "2b", 0.75, 0.25, 0.5], ["As", "2c", 0.25, 0.25, 0.8816]], "relaxed_in": "r²SCAN+rVV10", "starting_structure": "a calculated one from the Alexandria database"}, "ground_state": {"method": "r²SCAN+rVV10", "program": "dft", "energy_above_hull_meV_per_atom": 94, "magnetic_order": "none"}, "notes_on_the_results": {"notes": ["The plasma frequency is 6.76 eV in the ab plane and 1.53 along c, with a root mean square of 5.59. On their own k-mesh, these sums have 0.42 states per eV and atom at the Fermi level.", "The resistivity times λ is 10.5 × 10⁻¹⁶ Ω m² in the ab plane and 130 along c, with a harmonic mean of 15.1."]}, "run_times": {"this_property": ["r²SCAN+rVV10 single point with band energies (8 atoms, 256 k-points, bands at 50 k-points): 22 s on 4 vCPUs (Intel Xeon).", "r²SCAN+rVV10 single point with band energies, 12 runs (8 atoms, 256 k-points): from 7 s (bands at 115 k-points) to 45 s (bands at 1,452 k-points) on 16 vCPUs, summing to 3.7 min.", "BoltzTraP2, band interpolation and Boltzmann transport, 5 runs (8 atoms): from 3 s (6 bands, 50 irreducible k-points) to 21 s (6 bands, 1,650 irreducible k-points) on 4 vCPUs (AMD EPYC), summing to 40 s.", "BoltzTraP2, band interpolation and Boltzmann transport (8 atoms, 6 bands, 4,356 irreducible k-points): 1.8 min on 32 vCPUs (AMD EPYC).", "Together these used 2.0 vCPU-hours."]}}